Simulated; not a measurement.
{"formula": "Sr2MgAg2Zn", "space_group": "Ibam", "property": "orbital make-up of the electronic states", "method": {"name": "r²SCAN, with Löwdin's projections of the states", "program": "our DFT code", "known_error": "In our tests on 61 crystals, our DFT code and VASP agreed within 0.05 eV on a centre and 1 point on a share nine times in ten, but another choice of orbitals often changes a share by 10 to 60% of itself, and typically moves a centre by 0.1 eV, or by 0.3 for an early metal's d and 0.7 for a metal's p."}, "notes": ["Our DFT code projects the states on free atoms' orbitals, made orthogonal by Löwdin's method, and our own script averages over energy, so counts and shares are approximate.", "A shell's centre is the mean energy of the middle 80% of its filled states, over all its element's atoms, and its marks are the means around their 10% and 90% points. Its count includes its share of the bonds, so a formally empty shell has one too.", "In our tests against measurement (in arXiv:1505.05245 and arXiv:2007.11150), r²SCAN put the d states of Zn and Cd 1.6 to 3.2 eV too high.", "Energies are from the Fermi level, and states are counted down to −12 eV, or −17 for Zn 3d. A shell may have gaps between its marks, so its centre is a mean and needn't be a level. Weight in a distant band can pull a mark far out, and the centre too.", "Densities of states are of both spins, and are converged to about 5%, except beside narrow peaks and in dips. Those at the Fermi level are averaged over about 0.1 eV, so beside a steep edge they take in its tail.", "The empty d shell of Sr is projected on for the shares, and not for the counts.", "The d shell of Sr is wide enough to take in part of the neighbours' states, so its weight at the Fermi level can be too high."], "caution": "Some of these results are doubtful; see the notes after them.", "values": {"filled_shells": {"Ag 4d": {"electrons_per_atom": 9.9, "centre_eV": -5.12, "lower_mark_eV": -5.5, "upper_mark_eV": -4.8}, "Zn 3d": {"electrons_per_atom": 10.0, "centre_eV": -7.45, "lower_mark_eV": -7.5, "upper_mark_eV": -7.2}}, "states_at_the_fermi_level_per_eV_per_atom": 0.62, "mean_states_per_eV_per_atom_in_ranges_from_the_fermi_level": {"−1.5 to 0 eV": 0.41, "−0.3 to 0 eV": 0.49, "0 to 0.3 eV": 0.71, "0 to 1.5 eV": 0.64}, "shares_at_the_fermi_level_percent": {"Sr 4d": 46, "Ag 4d": 2, "the rest": 52}, "states_at_the_fermi_level_per_eV_per_atom_of_its_element": {"Sr 4d": 0.85, "Ag 4d": 0.032, "Zn 3d": 0.004}}, "structure": {"cell": {"a": 6.444, "b": 15.305, "c": 6.594}, "sites": [["Sr", "8j", 0.242, 0.3323, 0], ["Mg", "4a", 0, 0, 0.25], ["Ag", "8j", 0.2401, 0.6, 0], ["Zn", "4b", 0.5, 0, 0.25]], "relaxed_in": "r²SCAN", "starting_structure": "a calculated one from the Alexandria database"}, "ground_state": {"method": "r²SCAN", "program": "our DFT code", "energy_above_hull_meV_per_atom": 48, "magnetic_order": "none"}, "notes_on_the_results": {"notes": ["Within 1.5 eV of the Fermi level the density of states, per eV and atom and averaged over about 0.1 eV, is highest (0.80) at +1.30 eV. Within 1.5 eV of the Fermi level it is lowest (0.29) at the lower end of that range.", "The rest of the states lies in shells that aren't named, such as most elements' outer s, or in no orbital, as between the atoms. At the Fermi level it is so large that the named shells are a poor description. Most metals' empty p shells aren't projected on, so their neighbours' counts and shares take in part of that weight."]}, "run_times": {"this_property": ["Our DFT code, r²SCAN single point with density of states, 2 runs (12 atoms, 6×6×6 k-mesh, 11×11×11 k-mesh for the density of states): 42 to 48 s each on 16 vCPUs (AMD EPYC).", "Of these, the runs added for the analysis of the shells (methods run: r²SCAN) used 11 vCPU-minutes.", "Of these, the runs added for the analysis of the Fermi level (methods run: r²SCAN) used 13 vCPU-minutes.", "A calculation may also rest on runs that weren't added for it."]}}